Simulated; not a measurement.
{"formula": "GeSiS3", "space_group": "P2_1/c", "property": "point defect", "of": {"defect": "S vacancy", "site": ["S", "4e", 0.5084, 0.7355, 0.8039]}, "method": {"name": "HSE06 supercell at one k-point, with the atoms held where r²SCAN+rVV10 left them after a search in PBEsol, and corrected for its size", "program": "VASP 6.6.1, with our DFT code for the band gap and the permittivities, and pydefect 0.10.1 for the correction", "known_error": "Seven anion vacancies' levels were 0.5 eV from measured ones on average."}, "notes": ["Charges from +2 to −2 were calculated, in a supercell of 60 atoms whose images lie 10.5 Å apart. There, at one mean-value k-point, away from Γ, VASP relaxed 17 defect structures with PBEsol, and then, with r²SCAN+rVV10, the best at each charge that the defect held. A relaxation stops, often at its first step in the second functional, once it is predicted to gain under 4 meV more in the first or 8 meV in the second, and that gain is counted. One that runs out of steps may have up to 50 meV left. The size correction (after Kumagai and Oba) uses a static permittivity of 5.9 to 14.5 by axis. Of three sites it is on the one that is lowest at a charge of +2, by 0.43 and 0.62 eV in PBEsol. Its other charges were started only there, and on another site its levels may differ.", "VASP then ran HSE06 on six of the defect's structures and on the perfect cell, with the atoms held. Those are the states that were stable in r²SCAN or might become so, and the hybrid hasn't tested any other charge. The valence-band top is the perfect cell's highest level, moved by r²SCAN's step from its k-point to the true top, and the gap of 2.9 eV is HSE06's by our DFT code.", "Only the nearest neighbours are listed, so longer bonds may be left out.", "The remaining notes are on the crystal's structure and ground state.", "The gap in r²SCAN+rVV10 is typically 20 to 30% too narrow, by our tests."], "caution": "Some of these results are doubtful; see the notes after them.", "values": {"host_band_gap_eV": 2.9, "stable_charges": [2, 0, -2], "further_charges_may_be_stable": true, "transition_levels": [{"charges": "+2/0", "above_valence_band_eV": 1.23, "below_conduction_band_eV": 1.67}, {"charges": "0/-2", "above_valence_band_eV": 2.25, "below_conduction_band_eV": 0.65}]}, "structure": {"cell": {"a": 7.05, "b": 10.491, "c": 6.562, "beta": 107.14}, "sites": [["Ge", "4e", 0.1244, 0.0429, 0.2774], ["Si", "4e", 0.3083, 0.7245, 0.4861], ["S", "4e", 0.0492, 0.664, 0.9], ["S", "4e", 0.2169, 0.5296, 0.4398], ["S", "4e", 0.5084, 0.7355, 0.8039]], "relaxed_in": "r²SCAN+rVV10", "starting_structure": "a calculated one from the Alexandria database"}, "ground_state": {"method": "r²SCAN+rVV10", "program": "our DFT code", "energy_above_hull_meV_per_atom": 26, "magnetic_order": "none"}, "notes_on_the_results": {"notes": ["As the Fermi level rises through the gap, the defect's charge seems to go from +2 to 0, then −2. (+2/0) lies 1.23 eV above the valence-band top and 1.67 eV below the conduction-band bottom. It takes more than one electron at once (negative U), and there the charge +1 lies 1.10 eV higher. (0/−2) lies 2.25 eV above the valence-band top and 0.65 eV below the conduction-band bottom. It takes more than one electron at once (negative U), and there the charge −1 lies 0.14 eV higher.", "Counting from the valence-band top, the study from r²SCAN+rVV10's energies, in the same gap, has (+2/0) at 1.05 eV; (0/−2) at 2.19 eV.", "At a charge of +2, one Si atom nearby moves 1.2 Å away from the site, and then has 4 S at 2.07 to 2.23 Å, while one other Si atom moves 1.2 Å away from the site. At a charge of 0, its 2 nearest Si (at first 2.15 Å away) move about 0.15 Å inwards. At a charge of −2, one Ge atom nearby moves 1.1 Å towards the site, and then has 4 S at 2.48 to 2.95 Å, while one other Ge atom moves 0.6 Å towards the site.", "The study in r²SCAN has these doubts, which the hybrid hasn't tested. A separate search, for the crystal's doping limits, found this defect lower, with a formation energy at the valence-band top of 3.35 eV at a charge of −1, 5.41 eV at −2 and 8.00 eV at −3, though perhaps on another site. So a stable charge or a level may be missing or wrong here.", "HSE06 often makes so wide a gap too narrow, by a few tenths of an eV or, in the widest, by over 2 eV, so levels may lie further from one edge or both than is given, and one just inside the true gap may be missed."]}, "run_times": {"this_property": ["Our DFT code, r²SCAN single point, 2 runs (20 atoms): 10 s (24 k-points) and 17 s (90 k-points) on 4 vCPUs (Intel Xeon 6975P-C).", "Our DFT code, r²SCAN single point with band energies, 3 runs (20 atoms, 24 k-points): from 11 s (bands at 17 k-points) to 36 s (bands at 78 k-points) on 4 vCPUs, summing to 65 s.", "Our DFT code, r²SCAN single point with band energies (20 atoms, 48 k-points, bands at 4 k-points): 3 s on one H100 GPU.", "Our DFT code, HSE06 single point with band energies (20 atoms, 24 k-points, bands at 2 k-points): 3.9 min on 16 vCPUs (AMD EPYC).", "Our DFT code, r²SCAN DFPT Γ-point phonons, permittivity and Born charges with their ground state (20 atoms, 32 k-points, further k-points of its own for the field's response): 2.5 min on 4 vCPUs (AMD EPYC 9R45).", "pydefect, finite-size charge corrections, 24 runs: 2 to 9 s each on 4 vCPUs, summing to 62 s.", "Its runs, timed or not, include those on the perfect crystal, and the semilocal search for the defect's structures."]}}